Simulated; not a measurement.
{"formula": "Mn4N", "space_group": "Pm-3m", "property": "magnetic ground state among collinear orders", "method": {"name": "r²SCAN", "program": "dft", "known_error": "On metals of V to Ni other than oxides and halides in our tests, it told rightly whether a magnet has a net moment or is an antiferromagnet in 82 of 96, made strong magnets' net moments 14% too large on average, and gave moments to 13 of 22 that have no magnetic order."}, "notes": ["The moments are spins alone, and a site's is that within a sphere whose radius is about 0.4 of its atom's shortest bond.", "A label such as Mn1 counts that element's sites, in the structure's order.", "Moments that are too large can reverse the polarisation's sign, as they do in iron.", "In our tests r²SCAN made most magnetic metals' net moments too large, a few by over half. A weak moment can be several times too large, and even a large one may not be real.", "r²SCAN's large moments on Mn made several metals' volumes over 5% too large in our tests."], "caution": "Some of these results are doubtful; see the notes after them.", "structure": {"cell": {"a": 3.973}, "sites": [["Mn", "1a", 0, 0, 0], ["Mn", "3c", 0, 0.5, 0.5], ["N", "1b", 0.5, 0.5, 0.5]], "relaxed_in": "r²SCAN", "starting_structure": "a calculated one from the Materials Project"}, "values": {"magnetic_order": "ferrimagnetic", "kind_of_order_is_decided_in_this_method": true, "net_moment_μB_per_formula_unit": 5.8, "magnetisation_T": 1.08, "site_moments_μB": {"Mn1": -4.25, "Mn2": 3.04, "N": -0.08}, "spin_polarisation_at_fermi_level_percent": -19, "list_of_orders": [{"order": "the ground state's order (spins opposed in all of the Mn1–Mn2 pairs at 2.82 Å, none of the Mn2–Mn2 pairs at 2.82 Å and none of the bridged Mn2–Mn2 pairs at 3.99 Å)", "energy_meV_per_magnetic_atom": -170}, {"order": "spins opposed in 1/3 of the Mn1–Mn2 pairs at 2.82 Å, 1/3 of the Mn2–Mn2 pairs at 2.82 Å and 1/3 of the bridged Mn2–Mn2 pairs at 3.99 Å", "energy_meV_per_magnetic_atom": -148}, {"order": "spins opposed in 2/3 of the Mn1–Mn2 pairs at 2.82 Å, 2/3 of the Mn2–Mn2 pairs at 2.82 Å and none of the bridged Mn2–Mn2 pairs at 3.99 Å", "energy_meV_per_magnetic_atom": -144}, {"order": "spins opposed in half of the Mn1–Mn2 pairs at 2.82 Å, half of the Mn2–Mn2 pairs at 2.82 Å and all of the bridged Mn2–Mn2 pairs at 3.99 Å", "energy_meV_per_magnetic_atom": -21}, {"order": "parallel spins", "energy_meV_per_magnetic_atom": 0}]}, "measured": ["The measured magnetic order is ferrimagnetic, at 300 K, by neutron diffraction (quoted by Isogami et al., arXiv:1909.04308, 2019).", "The measured net moment is 1.1 μB per formula unit, on a bulk sample (quoted by Prendeville et al., IEEE International Magnetic Conference, 2023).", "A real order can be non-collinear, or repeat over a longer distance than any of the few arrangements that are calculated.", "A measured moment includes the orbital part, which a calculation without spin–orbit coupling leaves out.", "Measured: saturation magnetisation 0.23 T (cubic, 298 K).", "Measured: saturation moment per atom 0.24 μB.", "Measured: saturation moment per atom 0.2 μB (0 K)."], "ground_state": {"method": "r²SCAN", "program": "dft", "energy_above_hull_meV_per_atom": 0}, "notes_on_the_results": {"notes": ["By their coarse meshes of k-points, the list's energies can be several meV off.", "The polarisation is averaged over about 0.1 eV, and is negative since it favours the minority spin.", "Learned potentials relaxed some other structures of this formula and put them higher, and DFT didn't calculate them, so one may still be lower.", "Spins are opposed in all of the Mn1–Mn2 pairs at 2.81 Å and in none of the Mn2–Mn2 pairs at 2.81 Å. The pairs that N bridges at over 140° are Mn–N–Mn at 3.97 Å (180°), all parallel.", "This is the lowest state found from nine collinear starts. The list's distances and energies, per Mn, are from rougher runs with fewer k-points, on the structure relaxed from parallel spins. With the two compared states relaxed and with the full k-points, this state lies 172 meV per Mn below parallel spins. The list leaves out further states, from −102 up."]}}